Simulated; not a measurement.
{"formula": "AuAs", "space_group": "P4_2/mmc", "property": "electric field gradients and quadrupole couplings", "method": {"name": "r²SCAN", "program": "dft", "known_error": "These runs use's own PAW data, which differ from the ground state's."}, "notes": ["The gradients are for atoms at rest. Vzz is the tensor's principal value of largest size. A coupling is the size of eQVzz/h, for the isotope's tabulated quadrupole moment Q (Stone, IAEA, INDC(NDS)-0833, 2021).", "Spin–orbit coupling is left out, which can move the gradients at and beside Au. In our tests it moved some heavy elements' by next to nothing, and Bi's in Bi₂Se₃ by over half."], "caution": "Some of these results are doubtful; see the notes after them.", "structure": {"cell": {"a": 3.997, "c": 6.07}, "sites": [["Au", "2c", 0, 0.5, 0], ["As", "2e", 0, 0, 0.25]], "relaxed_in": "r²SCAN", "starting_structure": "a calculated one from the Open Quantum Materials Database"}, "values": {"sites": {"Au": {"Vzz_1e21_V_per_m2": 40.3, "asymmetry": 0.6, "Vzz_axis": "at right angles to c", "isotope": "197Au", "quadrupole_coupling_size_MHz": 533, "highest_NQR_line_MHz": 282}, "As": {"Vzz_1e21_V_per_m2": 12.9, "asymmetry": 0.0, "isotope": "75As", "quadrupole_coupling_size_MHz": 97.1, "highest_NQR_line_MHz": 48.6}}}, "ground_state": {"method": "r²SCAN", "program": "dft", "energy_above_hull_meV_per_atom": 8, "magnetic_order": "none"}, "notes_on_the_results": {"notes": ["By Löwdin's projections in the DFT code, Au's d orbitals hold 9.53 electrons, and dxy + dx²−y² − (dxz + dyz)/2 − dz² is −0.29, with z along the axis of Vzz. These counts move charge from anions to cations, so they compare only between sites with like neighbours, and to about 0.03 electron. A positive imbalance makes Vzz more positive, but uneven p orbitals, which aren't counted, often outweigh it.", "The gradient at Au is less sure than the known error says. Those of linear gold(I) were 11 to 38% too small, and those of square-planar gold(III) up to 1.9 mm/s off, most of all where the measured one is near zero.", "At As, a coarser mesh of k-points may change the gradient by up to a quarter, or by 0.04 × 10²¹ V/m² where it is small."]}, "run_times": {"this_property": ["r²SCAN single point with electric field gradients (4 atoms, 10,192 k-points): 49 s on 4 vCPUs (Intel Xeon).", "r²SCAN single point with electric field gradients on a coarser k-mesh as a check (4 atoms, 4,046 k-points): 67 s on 4 vCPUs (Intel Xeon).", "r²SCAN single point (4 atoms, 2,268 k-points): 24 s on 4 vCPUs (AMD EPYC).", "Together these used 9.3 vCPU-minutes."]}}